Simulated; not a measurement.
{"material": "amorphous SiO₂/largely crystalline HfO₂ with an oxide layer of 75% Ho and 25% Ti", "family": "dipole layers between amorphous silica and largely crystalline hafnia", "design": {"dopant": "Ti", "codopant": "Ho", "share": 75}, "added_cations_1e14_per_cm2": {"Ho": 5.44, "Ti": 1.81}, "method": "Learned potentials made this structure. NEP89 quenched the two films, and PET-MAD relaxed them, and then, with every mass set to 25 u, melted the middle of the stack at 5000 K, held it at 3200 K for 4.5 ps, cooled it to 1400 K in 9 ps and then to 100 K, and relaxed it. r²SCAN in our DFT code at 500 eV (PAW, Γ point, dipole correction) then relaxed it for up to 12 steps, towards 0.12 eV/Å. Atoms tagged 0 stayed where the potentials put them, and those tagged 2 moved as one body. The undoped stacks' and crystalline oxides' values were calculated beforehand in our DFT code, with the same PAW files. A threshold shift is the vacuum step of a blank, which is the same stack with a layer of HfO₂, less this stack's. The learned potential is poor for open 4f shells, so it melted Y in place of Ho, and only the DFT relaxation tells the two apart. There Ho is trivalent, with its 4f electrons held in the core, so their levels are left out of the gap.", "check_against_measurements": "This method missed its check: for six elements, differences between mean shifts were 0.32 V off, where 0.25 was allowed and predicting no change gives 0.44. That supports a large change's direction, and not its size. The other quantities are unchecked. No measured shift was compared for Ho. Measured with Ti alone, in other stacks: about +0.25 V for 1 nm of its oxide (Maeng et al., Applied Physics Letters 96, 082905, 2010).", "limits": "There is no silicon channel, gate metal or fixed charge, and the layer was put at the interface by hand. The potentials have no explicit long-range electrostatics. PET-MAD's energies favour large dipoles more than r²SCAN's do, so it probably exaggerates differences between layers. The slab's free faces can set its gap. The melt's height is fixed by an assumed volume for each oxide, which the added thickness mostly repeats.", "note": "This is one small glass. Its step scatters from glass to glass by 0.6 to 1.2 V, depending on the layer, so only the mean of many is a prediction. A state's shares are as our DFT code divides it among the atoms, and another division would give other shares.", "caution": "Some of these results are doubtful; see the notes after them.", "zero_of_the_shifts": "The blank only adds HfO₂ to HfO₂, which should shift nothing, yet its vacuum step lies 0.26 ± 0.05 V from that of the stack with no layer, for an unknown cause. So the zero of these shifts is unsure by about that much, and those from the blank were mostly more negative than the measured ones. This layer's mean shift is negative from the blank and positive from the stack with no layer, so the calculation doesn't show which way it moves a threshold.", "threshold_shift_of_all_cells_V": {"mean": -0.199, "standard_error": 0.074, "cells": 127, "mean_from_the_stack_with_no_layer": 0.061}, "r2SCAN": {"vacuum_step_hafnia_less_silica_eV": 0.648, "slab_gap_eV": 3.309, "highest_filled_state_shares": {"O": 0.95, "Si": 0.0, "Hf": 0.05, "Ho": 0.0, "Ti": 0.0}, "lowest_empty_state_shares": {"O": 0.21, "Si": 0.0, "Hf": 0.04, "Ho": 0.01, "Ti": 0.73}, "threshold_shift_V": -2.142, "largest_force_left_eV_per_angstrom": 0.094, "dopants": {"Ho": {"effective_coordination_number": 4.96, "oxygen_bond_angstrom": 2.204, "share_of_its_oxygens_on_Si": 0.41, "share_of_its_oxygens_on_Hf": 0.63}, "Ti": {"effective_coordination_number": 5.2, "oxygen_bond_angstrom": 1.923, "share_of_its_oxygens_on_Si": 0.09, "share_of_its_oxygens_on_Hf": 0.91}}, "Si_O_Si_bridges": 42, "oxygens_on_one_Si": 11, "O_O_bonds": 0}, "HSE06_on_that_structure": {"vacuum_step_hafnia_less_silica_eV": 0.63, "slab_gap_eV": 4.388}, "structure_from_the_learned_potentials": {"cell_angstrom": [10.5, 10.5, 29.0], "elements": "O Si Si O O Si Si O O Si O O Si O O O O O Si O O O O O O O O O Si O O Si O O O Si Si O O O Si O O O Si O O Si O O Si Si Si O Si O O O O Si O O Si Si Si O Si Si O O O O Hf Hf O Hf Hf O O O Hf Hf O O O O O O O O O O Hf O O O Hf Hf Hf O O O O O O Hf O Hf O O O O O O O O O Hf Hf Hf O O O Hf O O O Hf O O Hf Hf Hf O O Hf O O Hf O O Hf O Hf Ho Ho O O O O O O Ti O O O Ho O Ho O Ho Ti O Ho O", "tags": "100010111110100100110000101010101110111100001000010111000110101000100110121112112212122212122221121221112221121211222221211111121211212222111122111111111111111111111", "positions_angstrom": [[10.299, 10.372, 10.087], [2.773, 7.508, 6.049], [5.548, 6.995, 6.853], [3.584, 1.217, 7.794], [2.44, 1.865, 10.178], [3.217, 6.475, 8.559], [9.696, 5.895, 10.438], [1.539, 3.379, 12.194], [4.054, 10.341, 10.244], [4.139, 9.273, 11.547], [7.807, 2.759, 9.256], [2.497, 7.604, 7.649], [1.194, 2.168, 11.174], [8.548, 8.969, 5.891], [0.393, 4.509, 6.628], [0.273, 8.728, 12.334], [6.854, 7.806, 7.365], [10.115, 5.268, 8.991], [3.765, 1.244, 9.456], [5.348, 8.234, 11.411], [9.142, 8.653, 8.462], [6.147, 5.694, 6.092], [2.276, 0.732, 5.662], [8.913, 0.657, 7.428], [9.091, 4.553, 11.194], [10.33, 0.14, 5.284], [0.732, 0.917, 12.122], [8.212, 4.478, 7.335], [10.3, 10.121, 11.729], [4.796, 1.503, 5.512], [10.451, 2.598, 10.166], [2.027, 4.667, 6.581], [2.927, 6.581, 10.116], [8.726, 10.199, 12.164], [5.024, 2.262, 9.825], [0.05, 9.358, 8.882], [5.989, 3.503, 9.467], [4.167, 10.067, 13.011], [6.254, 0.809, 12.206], [2.678, 8.507, 11.626], [6.69, 4.342, 6.792], [7.545, 0.778, 5.168], [4.416, 7.71, 5.897], [2.776, 3.269, 6.172], [7.634, 0.683, 11.496], [5.593, 3.934, 7.934], [2.401, 5.958, 5.614], [9.656, 5.201, 7.443], [9.346, 6.672, 6.832], [8.326, 2.163, 11.702], [8.824, 0.057, 5.896], [2.014, 4.045, 13.621], [1.742, 7.507, 10.768], [0.936, 8.202, 9.575], [1.202, 10.078, 5.989], [2.55, 5.073, 8.07], [4.798, 6.534, 8.213], [0.602, 6.334, 11.237], [6.204, 4.613, 10.549], [6.364, 1.635, 5.925], [8.557, 6.944, 10.772], [6.475, 1.238, 7.507], [8.972, 3.076, 10.583], [3.366, 1.736, 6.279], [7.773, 1.135, 8.49], [0.888, 9.844, 7.58], [4.446, 9.664, 14.652], [8.456, 7.984, 7.157], [6.737, 3.186, 5.68], [4.709, 0.632, 15.266], [7.565, 0.328, 9.857], [1.851, 8.677, 5.396], [4.522, 3.108, 19.738], [4.545, 2.153, 23.406], [9.769, 4.672, 16.211], [9.784, 0.807, 18.099], [1.014, 8.492, 19.562], [2.794, 1.004, 23.83], [7.961, 6.85, 13.598], [8.214, 9.992, 18.14], [2.791, 10.07, 22.303], [6.297, 10.069, 22.301], [9.738, 2.021, 16.376], [4.544, 3.406, 21.825], [6.275, 4.655, 20.174], [6.296, 8.696, 23.771], [9.794, 8.695, 23.783], [8.055, 8.658, 21.82], [4.343, 9.757, 18.208], [2.792, 6.257, 23.832], [4.652, 4.507, 18.289], [4.544, 0.681, 22.016], [9.792, 4.815, 22.307], [8.044, 5.934, 22.012], [6.295, 1.004, 23.829], [2.73, 9.816, 20.163], [8.145, 8.651, 19.669], [4.544, 7.403, 23.403], [2.902, 5.791, 18.39], [1.036, 8.657, 21.82], [8.046, 3.408, 21.823], [2.687, 2.029, 20.039], [8.175, 7.379, 16.686], [9.81, 4.469, 20.221], [1.043, 0.684, 22.014], [2.791, 4.817, 22.31], [4.543, 5.931, 22.017], [0.999, 3.316, 19.705], [1.147, 4.513, 17.999], [6.296, 3.445, 23.778], [9.849, 9.75, 20.213], [8.046, 0.684, 22.011], [3.268, 5.473, 16.241], [1.404, 7.154, 17.627], [1.043, 3.406, 21.827], [2.79, 8.696, 23.771], [6.294, 6.256, 23.83], [8.046, 2.151, 23.405], [6.294, 4.818, 22.306], [8.022, 3.349, 19.705], [4.545, 8.656, 21.82], [2.726, 7.315, 19.808], [9.781, 2.038, 19.632], [4.811, 4.762, 15.161], [6.28, 2.121, 19.975], [1.256, 2.018, 17.88], [7.797, 2.156, 17.95], [8.046, 7.403, 23.402], [0.963, 9.995, 18.164], [9.79, 3.443, 23.781], [6.852, 7.179, 15.209], [2.776, 0.63, 18.578], [1.041, 7.404, 23.404], [2.751, 4.59, 20.111], [9.791, 6.252, 23.832], [9.794, 10.065, 22.305], [9.794, 1.0, 23.832], [1.042, 5.932, 22.016], [4.561, 8.403, 19.632], [9.737, 7.432, 19.077], [4.353, 1.836, 18.137], [9.883, 6.514, 17.168], [2.794, 3.446, 23.782], [1.043, 2.15, 23.409], [6.568, 6.533, 11.781], [7.839, 3.579, 16.355], [3.148, 8.914, 15.159], [4.618, 6.955, 18.176], [6.294, 9.737, 20.127], [10.496, 7.277, 15.377], [5.45, 6.102, 13.906], [5.802, 8.792, 14.907], [0.579, 3.283, 16.508], [7.865, 4.818, 18.231], [1.606, 5.615, 13.734], [6.604, 7.265, 19.515], [6.185, 0.621, 18.346], [1.385, 3.236, 14.901], [2.145, 7.15, 15.468], [6.29, 5.533, 16.374], [5.02, 1.836, 13.59], [6.165, 5.718, 18.54], [3.632, 3.705, 13.742], [10.095, 6.938, 13.299], [6.111, 3.198, 14.956]]}, "structure_after_r2SCAN": {"cell_angstrom": [10.5, 10.5, 29.0], "elements": "O Si Si O O Si Si O O Si O O Si O O O O O Si O O O O O O O O O Si O O Si O O O Si Si O O O Si O O O Si O O Si O O Si Si Si O Si O O O O Si O O Si Si Si O Si Si O O O O Hf Hf O Hf Hf O O O Hf Hf O O O O O O O O O O Hf O O O Hf Hf Hf O O O O O O Hf O Hf O O O O O O O O O Hf Hf Hf O O O Hf O O O Hf O O Hf Hf Hf O O Hf O O Hf O O Hf O Hf Ho Ho O O O O O O Ti O O O Ho O Ho O Ho Ti O Ho O", "tags": "100010111110100100110000101010101110111100001000010111000110101000100110121112112212122212122221121221112221121211222221211111121211212222111122111111111111111111111", "positions_angstrom": [[10.271, 10.36, 10.079], [2.773, 7.508, 6.049], [5.548, 6.995, 6.853], [3.584, 1.217, 7.794], [2.327, 1.884, 10.058], [3.217, 6.475, 8.559], [9.629, 5.889, 10.396], [1.308, 3.525, 11.874], [3.924, 10.348, 10.194], [4.06, 9.279, 11.478], [7.711, 2.762, 9.244], [2.497, 7.604, 7.649], [1.057, 2.189, 11.016], [8.548, 8.969, 5.891], [0.393, 4.509, 6.628], [0.216, 8.735, 12.312], [6.854, 7.806, 7.365], [10.115, 5.268, 8.991], [3.691, 1.26, 9.438], [5.287, 8.293, 11.255], [9.142, 8.653, 8.462], [6.147, 5.694, 6.092], [2.276, 0.732, 5.662], [8.913, 0.657, 7.428], [9.067, 4.543, 11.176], [10.33, 0.14, 5.284], [0.69, 0.97, 12.049], [8.212, 4.478, 7.335], [10.266, 10.143, 11.729], [4.796, 1.503, 5.512], [10.276, 2.518, 10.01], [2.027, 4.667, 6.581], [2.898, 6.558, 10.109], [8.697, 10.245, 12.169], [4.943, 2.27, 9.831], [0.05, 9.358, 8.882], [5.948, 3.476, 9.463], [4.059, 10.099, 12.904], [6.167, 0.787, 12.119], [2.632, 8.468, 11.626], [6.69, 4.342, 6.792], [7.545, 0.778, 5.168], [4.416, 7.71, 5.897], [2.776, 3.269, 6.172], [7.583, 0.691, 11.493], [5.593, 3.934, 7.934], [2.401, 5.958, 5.614], [9.656, 5.201, 7.443], [9.346, 6.672, 6.832], [8.234, 2.191, 11.697], [8.824, 0.057, 5.896], [1.829, 4.13, 13.309], [1.7, 7.485, 10.752], [0.966, 8.22, 9.538], [1.202, 10.078, 5.989], [2.55, 5.073, 8.07], [4.798, 6.534, 8.213], [0.52, 6.368, 11.152], [6.167, 4.593, 10.532], [6.364, 1.635, 5.925], [8.464, 6.915, 10.68], [6.475, 1.238, 7.507], [8.871, 3.08, 10.561], [3.366, 1.736, 6.279], [7.773, 1.135, 8.49], [0.888, 9.844, 7.58], [4.274, 9.734, 14.564], [8.456, 7.984, 7.157], [6.737, 3.186, 5.68], [4.672, 0.708, 15.087], [7.569, 0.33, 9.846], [1.851, 8.677, 5.396], [4.228, 3.009, 19.175], [4.25, 2.049, 22.848], [9.47, 4.62, 15.592], [9.481, 0.698, 17.56], [0.762, 8.422, 19.058], [2.499, 0.9, 23.272], [7.759, 6.895, 13.386], [7.917, 9.905, 17.568], [2.497, 9.966, 21.745], [6.002, 9.965, 21.743], [9.449, 1.966, 15.843], [4.25, 3.302, 21.266], [5.981, 4.532, 19.622], [6.002, 8.592, 23.213], [9.5, 8.591, 23.224], [7.761, 8.554, 21.262], [4.052, 9.679, 17.678], [2.498, 6.153, 23.274], [4.382, 4.42, 17.707], [4.25, 0.577, 21.458], [9.497, 4.711, 21.749], [7.749, 5.83, 21.454], [6.001, 0.9, 23.271], [2.441, 9.726, 19.607], [7.877, 8.548, 19.093], [4.249, 7.299, 22.845], [2.655, 5.743, 17.926], [0.742, 8.553, 21.262], [7.752, 3.304, 21.265], [2.39, 1.926, 19.507], [7.962, 7.274, 16.474], [9.519, 4.36, 19.669], [0.749, 0.58, 21.456], [2.496, 4.713, 21.752], [4.248, 5.827, 21.459], [0.692, 3.235, 19.168], [0.722, 4.548, 17.473], [6.001, 3.341, 23.22], [9.55, 9.687, 19.632], [7.752, 0.58, 21.453], [2.982, 5.554, 15.775], [1.165, 7.125, 17.235], [0.748, 3.302, 21.269], [2.495, 8.592, 23.213], [6.0, 6.152, 23.272], [7.752, 2.047, 22.847], [6.0, 4.714, 21.748], [7.74, 3.204, 19.163], [4.251, 8.552, 21.262], [2.488, 7.222, 19.347], [9.492, 1.936, 19.082], [4.571, 4.819, 14.806], [5.975, 2.003, 19.402], [0.976, 2.012, 17.352], [7.51, 2.041, 17.401], [7.751, 7.299, 22.844], [0.672, 9.935, 17.612], [9.495, 3.339, 23.223], [6.661, 7.192, 14.999], [2.475, 0.561, 18.035], [0.746, 7.3, 22.846], [2.458, 4.473, 19.542], [9.496, 6.148, 23.274], [9.5, 9.961, 21.747], [9.499, 0.896, 23.274], [0.747, 5.828, 21.458], [4.3, 8.346, 19.113], [9.512, 7.296, 18.687], [4.042, 1.767, 17.588], [9.688, 6.315, 16.851], [2.499, 3.342, 23.224], [0.749, 2.046, 22.851], [6.408, 6.551, 11.657], [7.612, 3.48, 15.85], [2.892, 9.12, 15.029], [4.369, 6.874, 17.698], [6.021, 9.641, 19.546], [10.252, 7.283, 15.123], [5.238, 6.178, 13.582], [5.564, 8.789, 14.831], [0.267, 3.238, 16.006], [7.656, 4.689, 17.723], [1.4, 5.681, 13.486], [6.351, 7.149, 19.028], [5.879, 0.54, 17.76], [1.232, 3.19, 14.493], [1.903, 7.298, 15.151], [6.082, 5.505, 15.98], [4.787, 1.852, 13.333], [5.926, 5.625, 18.058], [3.439, 3.771, 13.356], [9.872, 6.909, 13.126], [5.871, 3.247, 14.517]]}, "notes_on_the_results": {"known_limit": "Where our DFT code holds a lanthanide's 4f shell in the core, it uses pslibrary's PAW files with an added f projector. That projector was set by agreement with VASP, so a repeat in VASP isn't wholly independent. "}, "run_times": ["melt and quench of 2 cells with the learned potential PET-MAD, 64 runs (165 atoms): 2,099 to 6,058 s each on 4 vCPUs (AMD EPYC, Intel Xeon).", "r²SCAN relaxation in our DFT code, 128 runs (165 atoms): 140 to 911 s each on 16 vCPUs (AMD EPYC, Intel Xeon).", "HSE06 single point in our DFT code, 4 runs (165 atoms): 481 to 736 s each on 16 vCPUs (AMD EPYC)."]}